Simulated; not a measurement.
{"formula": "AgIn5S8", "space_group": "F-43m", "property": "point defect", "of": {"defect": "Sn on In's site", "site": ["In", "16e", 0.6309, 0.6309, 0.6309]}, "method": {"name": "r²SCAN supercell at one k-point, searched from several starting structures in PBEsol, corrected for its size, and set against HSE06's band edges", "program": "VASP 6.6.1, with our DFT code for the band edges and the permittivity, and pydefect 0.10.1 for the correction"}, "notes": ["Only the nearest neighbours are listed, so longer bonds may be left out.", "The remaining notes are on the crystal's structure and ground state.", "r²SCAN puts Cu's and Ag's filled d levels too high, so such a compound's gap is typically 0.6 to 1.1 eV too narrow, and can close."], "caution": "Some of these results are doubtful; see the notes after them.", "values": {"host_band_gap_eV": 0.95, "stable_charges": [1, 0], "transition_levels": [{"charges": "+1/0", "above_valence_band_eV": 0.94, "below_conduction_band_eV": 0.01, "kind": "shallow donor"}], "formation_energy_with_fermi_level_at_valence_band_top_eV": {"+1": -1.0, "0": -0.06}, "formation_energy_with_fermi_level_in_mid_gap_eV": -0.52, "growth_for_these_energies": {"favours_the_defect": "most", "chemical_potentials_from_elements_at_0_K_eV": {"Sn": -0.47, "In": -1.17}, "in_equilibrium_with": ["solid Sn₂S₃ from the Materials Project", "solid SnS from the Materials Project", "solid AgInSnS₄ from the Materials Project"]}}, "structure": {"cell": {"a": 10.882}, "sites": [["Ag", "4a", 0, 0, 0], ["In", "4c", 0.25, 0.25, 0.25], ["In", "16e", 0.6309, 0.6309, 0.6309], ["S", "16e", 0.3839, 0.3839, 0.3839], ["S", "16e", 0.8676, 0.8676, 0.8676]], "relaxed_in": "r²SCAN", "starting_structure": "a calculated one from the Materials Project"}, "ground_state": {"method": "r²SCAN", "program": "our DFT code", "energy_above_hull_meV_per_atom": 0, "magnetic_order": "none"}, "notes_on_the_results": {"notes": ["Charges from +1 to −1 were calculated, in a supercell of 56 atoms whose images lie 10.9 Å apart. There, at one mean-value k-point, away from Γ, VASP relaxed twelve defect structures with PBEsol, and then, with r²SCAN, the best at each charge that the defect held. A relaxation stops, often at its first step in the second functional, once it is predicted to gain under 4 meV more in the first or 8 meV in the second, and that gain is counted. One that runs out of steps may have up to 50 meV left. The size correction (after Kumagai and Oba) uses a static permittivity of 12.8, from our DFT code's perturbation theory with r²SCAN. That functional gives this crystal a direct gap of only 0.51 eV, so the permittivity is a rough one, from a coarse k-mesh that avoids the points of high symmetry. Of two sites it is on the one that is lowest at a charge of +1, by 0.50 eV in PBEsol. Its other charges were started only there, and on another site its levels may differ.", "Aligned by the mean electrostatic potential, HSE06's valence-band top lies 0.45 eV below r²SCAN's, and its conduction-band bottom 0.08 eV above r²SCAN's, whose gap is 0.43 eV with the supercell's settings. Unless it is said below, a deep level stays put while those edges move, so its depth changes by that edge's shift.", "The level (+1/0) is shallow: no deeper state of its electron was found by a search that began in PBEsol, and a hydrogen-like model with a calculated band mass of 0.14 free-electron masses binds it by roughly 0.011 eV.", "At a charge of +1, it has 6 S at 2.52 to 2.66 Å, where In had 6 S at 2.58 to 2.70 Å.", "At a charge of −1 the extra electrons spread widely from each of the search's usual starting structures that settled in PBEsol, whose conduction band lies too low. So four distorted starting structures were relaxed again at a k-point where that band lies 0.77 eV higher. None gave a settled structure with those electrons localised in the gap. A DX centre isn't ruled out.", "With the Fermi level at the valence-band top, the formation energy is 2.44 eV at a charge of −1. By these runs that charge is never stable, and in a larger cell the defect may not keep it.", "When neutral it costs about nothing, so it mixes freely with the host.", "The remaining notes are on the crystal's structure and ground state.", "Learned potentials relaxed some other structures of this formula and put them higher, and DFT didn't calculate them, so one may still be lower."], "on_the_method": {"known_error": "Twenty donors' levels were 0.15 eV from measured ones on average, but the seven deeper than 0.1 eV were 0.4 off and the worst 1.4; formation energies were 0.5 eV off for Schottky and Frenkel pairs, nearly all in halides, and a like calculation of neutral oxygen vacancies was 0.8 eV off."}}, "run_times": {"this_property": ["Our DFT code, r²SCAN single point (14 atoms, 3×3×3 k-mesh): 5 s on 4 vCPUs (AMD EPYC 9R45).", "Our DFT code, HSE06 single point with band energies (14 atoms, 4×4×4 k-mesh, bands at 1 k-point): 77 s on 16 vCPUs (Intel Xeon).", "Our DFT code, HSE06 single point (14 atoms, 4×4×4 k-mesh): 43 s on 16 vCPUs (Intel Xeon).", "Our DFT code, r²SCAN single point with band energies (14 atoms, 4×4×4 k-mesh, bands at 4 k-points): 20 s on 4 vCPUs (Intel Xeon).", "Our DFT code, r²SCAN DFPT permittivity and Born charges with their ground state (14 atoms, 3×3×3 k-mesh): 5.4 min on 4 vCPUs (Intel Xeon).", "Our DFT code, r²SCAN DFPT Γ-point phonons with their ground state (14 atoms, 3×3×3 k-mesh): 10 min on 16 vCPUs (Intel Xeon).", "pydefect, finite-size charge corrections, 14 runs: 2 s each on 4 vCPUs (Intel Xeon), summing to 28 s.", "Its runs, timed or not, include those on the perfect crystal, and any on an element, but not those behind its hull of competing phases."]}}